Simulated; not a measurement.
{"formula": "LaAuAs", "space_group": "P6_3/mmc", "property": "plasma frequency and Fermi velocity", "method": {"name": "r²SCAN", "program": "The DFT code and BoltzTraP2 26.3.1", "known_error": "In our tests on 28 metals, its plasma frequencies missed the measured ones by 13% in the median and were mostly too high, most of all in the magnets Fe and FeSn, at 1.7 and 2.6 times the measured."}, "notes": ["BoltzTraP2 interpolated the bands from 15120 irreducible k-points. The sums over the Fermi surface are at 300 K, without spin–orbit coupling. The plasma frequency is Drude's, unscreened. All electrons are taken to have one mean free path λ, which isn't calculated. Correlations that make electrons heavier are left out."], "caution": "Some of these results are doubtful; see the notes after them.", "values": {"plasma_frequency_eV": 1.07, "rms_fermi_velocity_1e5_m_per_s": 3.65, "resistivity_times_mean_free_path_1e-16_ohm_m2": 167, "lowest_plasma_frequency_eV": 0.72, "highest_plasma_frequency_eV": 1.21, "resistivity_times_mean_free_path_along_best_axis_1e-16_ohm_m2": 138, "resistivity_times_mean_free_path_along_worst_axis_1e-16_ohm_m2": 284}, "structure": {"cell": {"a": 4.488, "c": 16.602}, "sites": [["La", "2a", 0, 0, 0], ["La", "2b", 0, 0, 0.25], ["Au", "4f", "1/3", "2/3", 0.1527], ["As", "4f", "1/3", "2/3", 0.6081]], "relaxed_in": "r²SCAN", "starting_structure": "a calculated one from the Alexandria database"}, "ground_state": {"method": "r²SCAN", "program": "dft", "energy_above_hull_meV_per_atom": 75, "magnetic_order": "none"}, "notes_on_the_results": {"notes": ["The plasma frequency is 1.21 eV in the ab plane and 0.72 along c, with a root mean square of 1.07. On their own k-mesh, these sums have 0.080 states per eV and atom at the Fermi level.", "The resistivity times λ is 138 × 10⁻¹⁶ Ω m² in the ab plane and 284 along c, with a harmonic mean of 167.", "In this method it has few carriers, whose number rests on a slight overlap of the bands, so these figures are only rough."]}, "run_times": {"this_property": ["r²SCAN single point with band energies (12 atoms, 243 k-points, bands at 32 k-points): 30 s on 4 vCPUs (Intel Xeon).", "r²SCAN single point with band energies, 27 runs (12 atoms, 243 k-points): from 20 s (bands at 81 k-points) to 2.9 min (bands at 1,680 k-points) on 16 vCPUs, summing to 36 min.", "BoltzTraP2, band interpolation and Boltzmann transport, 6 runs (12 atoms, 5 bands): from 3 s (32 irreducible k-points) to 68 s (2,790 irreducible k-points) on 4 vCPUs (AMD EPYC), summing to 92 s.", "BoltzTraP2, band interpolation and Boltzmann transport, 2 runs (12 atoms, 5 bands): 5.4 min (7,392 irreducible k-points) and 23 min (15,120 irreducible k-points) on 32 vCPUs (AMD EPYC).", "Together these used 25 vCPU-hours."]}}